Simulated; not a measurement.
{"formula": "SrB6", "space_group": "Pm-3m", "property": "relaxed structure and ground state", "method": {"name": "B3LYP", "program": "dft", "in_general": "The crystal is relaxed with density functional theory in a plane-wave PAW code, using B3LYP, a hybrid functional that was fitted to molecules, with a fifth of exact exchange, with spin. DFT starts from a learned potential's guess (PET-MAD or PET-OMat) where that lies near the starting structure, and from the starting structure too where the guess goes far. A few collinear magnetic orders are tried wherever a moment survives, and the relaxation keeps the starting symmetry unless such an order lowers it. All this is at 0 K, for perfectly ordered crystals, without zero-point energy, spin–orbit coupling, a Hubbard U or long-range dispersion forces. Here r²SCAN relaxes each crystal first and searches its magnetic orders. B3LYP then relaxes it again on a coarser k-mesh, and its energy is corrected to the usual mesh by the change that r²SCAN shows between the two. In HSE06, where we tested it, that leaves an error of about 2 meV per atom in an insulator, and up to 20 in a metal. Where both functionals give a crystal no moments and a gap of over 0.15 eV, and r²SCAN shows that the coarser mesh displaces its structure, that is corrected in the same way."}, "values": {"volume_Å3_per_atom": 10.58, "density_g_per_cm3": 3.42, "formation_energy_eV_per_atom": -0.531, "band_gap_eV": 1.01, "least_direct_gap_eV": 1.01, "magnetic_order": "none"}, "structure": {"cell": {"a": 4.199}, "sites": [["Sr", "1a", 0, 0, 0], ["B", "6f", 0.2043, 0.5, 0.5]], "relaxed_in": "B3LYP", "starting_structure": "a measured one from the Crystallography Open Database", "before_relaxation": {"space_group": "Pm-3m", "cell": {"a": 4.19}, "sites": [["Sr", "1a", 0, 0, 0], ["B", "6f", 0.207, 0.5, 0.5]]}}, "measured": ["Measured at an unlisted temperature: a = 4.190 Å (Wyckoff, The Structure of Crystals, supplement to the second edition, 1935; COD 5910016). Cells that old were often given in kX units, and so may be 0.2% too short. The relaxed volume is 0.7% larger. In the measured cell, the relaxed fractional coordinates put every atom within 0.02 Å of its measured place."], "notes_on_the_results": {"notes": ["Relaxed SrB₆: space group Pm-3m, 7 atoms in the primitive cell, 10.58 Å³ per atom, 3.42 g/cm³", "Neighbours: Sr has 24 B at 3.09 Å. B has 5 B (1 at 1.72 and 4 at 1.76 Å) and 4 Sr at 3.09 Å.", "Formation energy: −0.531 eV per atom, from fcc Sr (space group Fm-3m) and α-rhombohedral B (space group R-3m).", "Magnetism: no moments.", "r²SCAN had relaxed the crystal to 10.50 Å³ per atom.", "Band gap (B3LYP): 1.01 eV, direct, at X. On this structure r²SCAN's gap is 0.08 eV, and direct."]}, "run_times": {"this_calculation": ["The learned potential PET-MAD, first guess at the structure, which DFT may not use (7 atoms): 11 s on 4 vCPUs (Intel Xeon).", "r²SCAN single point, 7 runs (7 atoms): from 3 s (256 k-points, light settings) to 12 s (256 k-points, spin-polarised, light settings) on 4 vCPUs, summing to 33 s.", "r²SCAN relaxation (7 atoms, 500 k-points, 7 steps): 5 s on 4 vCPUs (Intel Xeon 6975P-C).", "B3LYP relaxation (7 atoms, 108 k-points, 5 steps): 7 s on 16 vCPUs (AMD EPYC).", "r²SCAN single point with band energies, 3 runs (7 atoms, 686 k-points): from 3 s (bands at 13 k-points) to 4 s (bands at 118 k-points) on 4 vCPUs (AMD EPYC), summing to 10 s.", "B3LYP single point (7 atoms, 256 k-points): 5 s on 16 vCPUs (AMD EPYC).", "Together these used 7.1 vCPU-minutes."]}}